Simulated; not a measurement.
{"formula": "TbN", "space_group": "Fm-3m", "property": "lattice thermal conductivity", "of": {"temperature_K": 300}, "method": {"name": "the phonons' Boltzmann equation with three-phonon, four-phonon and isotope scattering, and wave-like tunnelling between branches, on forces from r²SCAN", "program": "Our DFT code, phono3py 4.13 and FourPhonon 1.3, with our own scripts for the force constants", "known_error": "In our test of r²SCAN near 300 K on 44 crystals that are bonded in three dimensions, it lay typically 13% above single crystals' measured values and 50% above polycrystals', and one in ten was off by a factor of 2."}, "notes": ["In our runs in r²SCAN the transverse optical mode of such rare-earth nitrides was soft, and imaginary in LaN, NdN and SmN, whose measured structures are cubic. Other calculations also find cubic LaN unstable at 0 K, but stable at 500 K (Chen et al., arXiv:2104.12879). So the real mode may be much stiffer at room temperature, and any value that rests on it is doubtful.", "The conductivity is a mean over directions, for the perfect lattice as it is at 0 K, whether or not that survives to this temperature.", "The force constants were fitted to the forces in 72 randomly displaced supercells, with Born charges found by perturbation theory in our DFT code with r²SCAN.", "The strongest bonds set the cubic forces' share, which says little of a loosely held atom.", "The carriers' medians are weighted by the heat that each mode carries, and that of the free path needn't be the product of the other two. These medians follow whichever modes still carry the heat, so more scattering can raise them.", "Branches are counted from the lowest at each wavevector.", "The phonons' mesh has 9,261 wavevectors, and a listed mode's share of the heat is that of all its equivalent wavevectors together. The modes nearest Γ also stand for the longer waves that the mesh misses, so their shares, and those of the lowest frequencies, depend on the mesh.", "Tunnelling between branches is in the conductivity, and is left out of the shares of the heat and of the medians.", "The grains' walls are taken to scatter every phonon.", "The 4f levels of Tb, which scatter phonons and hold heat in a real crystal, are left out.", "Wavevectors q are in the reciprocal axes of the conventional cell.", "Our tests of these vibrations against measurement had no crystal with a partly filled 4f shell in the core.", "The remaining notes are on the crystal's structure and ground state.", "Tb is calculated as trivalent, with its 4f electrons held in the core, so their moment and levels are left out. Its PAW file is pslibrary's, regenerated with an added f projector that was set by agreement with VASP."], "caution": "The crystal's structure or ground state is in some doubt; see the notes after the results.", "structure": {"cell": {"a": 4.926}, "sites": [["Tb", "4a", 0, 0, 0], ["N", "4b", 0.5, 0.5, 0.5]], "relaxed_in": "r²SCAN", "starting_structure": "a measured one from the Crystallography Open Database"}, "values": {"conductivity_W_per_m_K": 17, "isotopically_pure_conductivity_W_per_m_K": 17, "conductivity_in_100_nm_grains_W_per_m_K": 13, "frequency_below_which_heat_is_carried_in_100_nm_grains_cm-1": {"50%": 125, "90%": 341}, "percent_of_heat_by_the_lowest_three_branches_in_100_nm_grains": 81, "lattice_thermal_diffusivity_mm2_per_s": 7.4, "isochoric_heat_capacity_MJ_per_m3_K": 2.36, "heat_carriers": {"median_free_path_nm": 21, "median_speed_km_per_s": 2.8, "median_lifetime_ps": 8.6, "percent_of_heat_capacity_that_carries_half_the_heat": 7.0}, "frequency_below_which_heat_is_carried_cm-1": {"50%": 114, "90%": 324}, "percent_of_heat_by_frequency_cm-1": {"0 to 50": 16, "50 to 100": 23, "100 to 150": 36, "150 to 200": 9, "200 to 250": 1, "250 to 300": 1, "300 to 350": 6, "350 to 400": 4, "over 400": 2}, "percent_of_heat_by_branch": {"1": 17, "2": 38, "3": 31, "4": 6, "5": 7, "6": 2}, "modes_that_carry_the_most_heat": [{"branch": 3, "at": "q = (1/21, 1/21, 1/21)", "equivalent_wavevectors": 8, "frequency_cm-1": 33, "speed_km_per_s": 5.9, "lifetime_ps": 87, "percent_of_heat": 3.8}, {"branch": 1, "at": "q = (2/21, 0, 0)", "equivalent_wavevectors": 6, "frequency_cm-1": 23, "speed_km_per_s": 3.3, "lifetime_ps": 220, "percent_of_heat": 2.1}, {"branch": 2, "at": "q = (2/21, 0, 0)", "equivalent_wavevectors": 6, "frequency_cm-1": 23, "speed_km_per_s": 3.3, "lifetime_ps": 220, "percent_of_heat": 2.1}, {"branch": 2, "at": "q = (2/21, 2/21, 0)", "equivalent_wavevectors": 12, "frequency_cm-1": 31, "speed_km_per_s": 3.2, "lifetime_ps": 120, "percent_of_heat": 1.8}, {"branch": 3, "at": "q = (2/21, 2/21, 0)", "equivalent_wavevectors": 12, "frequency_cm-1": 53, "speed_km_per_s": 5.7, "lifetime_ps": 28, "percent_of_heat": 1.3}, {"branch": 3, "at": "q = (1/7, 1/21, 1/21)", "equivalent_wavevectors": 24, "frequency_cm-1": 62, "speed_km_per_s": 5.5, "lifetime_ps": 15, "percent_of_heat": 1.2}, {"branch": 3, "at": "q = (1/7, 1/7, 1/21)", "equivalent_wavevectors": 24, "frequency_cm-1": 81, "speed_km_per_s": 5.4, "lifetime_ps": 17, "percent_of_heat": 1.2}, {"branch": 3, "at": "q = (5/21, 1/7, 1/21)", "equivalent_wavevectors": 48, "frequency_cm-1": 106, "speed_km_per_s": 4.8, "lifetime_ps": 10, "percent_of_heat": 1.2}], "heat_capacity_weighted_anharmonic_linewidth_percent_of_frequency": 1.9, "cubic_forces_at_classical_thermal_displacements_percent_of_harmonic": 12, "four_phonon_percent_of_heat_carrying_phonons_scattering": 14, "tunnelling_percent_of_conductivity": 1}, "ground_state": {"method": "r²SCAN", "program": "our DFT code", "energy_above_hull_meV_per_atom": 0, "magnetic_order_without_4f_moments": "none"}, "notes_on_the_results": {"notes": ["The conductivity would be 20% higher without four-phonon scattering, and 7% lower in the relaxation-time approximation.", "Our own correction for the longest sound waves, which phono3py's mesh samples poorly, gives 5% of the conductivity.", "By the fitted force constants, the lowest optical mode at Γ is 151 cm⁻¹, with 92% of its kinetic energy on N; and the lowest mode of the waves that double the cell, at L, is 99 cm⁻¹, moving the atoms mostly across the wavevector, with 100% of its kinetic energy on Tb. A mode can be low because its atoms are heavy, so these shares needn't show which atom is held most loosely.", "A separate calculation of its harmonic spectrum, by frozen waves, found no imaginary mode at its own wavevectors.", "The remaining notes are on the crystal's structure and ground state.", "In r²SCAN, a gap as narrow as this crystal's is often half the real one, or less."]}, "run_times": {"this_property": ["Drawing of randomly displaced supercells: 1 s on 4 vCPUs (AMD EPYC).", "Our DFT code, r²SCAN single point, 62 runs: from 9 s (20 atoms, 4×4×4 k-mesh) to 33 s (30 atoms, 120 k-points) on 16 vCPUs (AMD EPYC), summing to 15 min.", "Our DFT code, r²SCAN single point, 14 runs: from 16 s (18 atoms, 48 k-points) to 33 s (18 atoms, 63 k-points) on 4 vCPUs (AMD EPYC), summing to 5.9 min.", "Our DFT code, r²SCAN DFPT permittivity and Born charges with their ground state (2 atoms, 11×11×11 k-mesh, 16×16×16 k-mesh for the field's response in a reduced basis, 22×22×22 k-mesh for the sum of the electric susceptibility): 50 s on 4 vCPUs (AMD EPYC).", "phono3py and FourPhonon, phonon Boltzmann transport with three-phonon scattering and randomly sampled four-phonon processes, after a fit of force constants to given forces (2 atoms, 9,261 three-phonon q-points): 88 s on 16 vCPUs (Intel Xeon).", "Together these used 5.0 vCPU-hours."]}}